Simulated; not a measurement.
{"formula": "C5H8F4N2O", "space_group": "C2/c", "property": "orbital make-up of the electronic states", "method": {"name": "r²SCAN+rVV10, with Löwdin's projections of the states", "program": "our DFT code", "known_error": "In our tests on 61 crystals, our DFT code and VASP agreed within 0.05 eV on a centre and 1 point on a share nine times in ten, but another choice of orbitals often changes a share by 10 to 60% of itself, and typically moves a centre by 0.1 eV, or by 0.3 for an early metal's d and 0.7 for a metal's p."}, "notes": ["Our DFT code projects the states on free atoms' orbitals, made orthogonal by Löwdin's method, and our own script averages over energy, so counts and shares are approximate.", "A shell's centre is the mean energy of the middle 80% of its filled states, over all its element's atoms, and its marks are the means around their 10% and 90% points. Its count includes its share of the bonds, so a formally empty shell has one too.", "What a shell has below the lowest energy that is counted, as in the 2s bands of N, O and F, is left out, so its count can be short.", "Energies are from the valence-band top, and states are counted down to −12 eV. A shell may have gaps between its marks, so its centre is a mean and needn't be a level. Weight in a distant band can pull a mark far out, and the centre too.", "The shares of the highest filled and the lowest empty state are means over any states that are degenerate with them. Those within 0.3 eV can differ, since a flatter band nearby can outweigh that state.", "The rest of the states lies in shells that aren't named, such as most elements' outer s, or in no orbital, as between the atoms.", "The remaining notes are on the crystal's structure and ground state.", "In a crystal of molecules, the gap in r²SCAN+rVV10 was typically 35 to 45% narrower than by G₀W₀ in our tests."], "values": {"filled_shells": {"C 2p": {"electrons_per_atom": 2.8, "centre_eV": -5.03, "lower_mark_eV": -8.6, "upper_mark_eV": -1.9}, "H 1s": {"electrons_per_atom": 0.7, "centre_eV": -5.28, "lower_mark_eV": -9.9, "upper_mark_eV": -1.3}, "O 2p": {"electrons_per_atom": 4.4, "centre_eV": -2.84, "lower_mark_eV": -6.6, "upper_mark_eV": -0.1}, "N 2p": {"electrons_per_atom": 2.7, "centre_eV": -5.51, "lower_mark_eV": -9.4, "upper_mark_eV": -0.9}, "F 2p": {"electrons_per_atom": 5.1, "centre_eV": -5.21, "lower_mark_eV": -8.7, "upper_mark_eV": -2.9}}, "shares_within_0.3_eV_of_the_valence_band_top_percent": {"O 2p": 66, "H 1s": 19, "C 2p": 9, "N 2p": 2, "F 2p": 2, "the rest": 2}, "shares_within_0.3_eV_of_the_conduction_band_bottom_percent": {"N 2p": 42, "F 2p": 27, "H 1s": 7, "C 2p": 5, "O 2p": 1, "the rest": 18}, "shares_of_the_highest_filled_state_percent": {"O 2p": 63, "H 1s": 17, "C 2p": 9, "N 2p": 5, "F 2p": 4, "the rest": 2}, "shares_of_the_lowest_empty_state_percent": {"N 2p": 43, "F 2p": 26, "H 1s": 7, "C 2p": 5, "O 2p": 1, "the rest": 18}}, "structure": {"cell": {"a": 9.994, "b": 10.467, "c": 6.734, "beta": 106.48}, "sites": [["C", "4e", 0, 0.1902, 0.25], ["C", "8f", 0.0094, 0.2697, 0.0651], ["C", "8f", 0.1075, 0.081, 0.3132], ["H", "8f", 0.0332, 0.2095, 0.9469], ["H", "8f", 0.0876, 0.3219, 0.5025], ["H", "8f", 0.1607, 0.0755, 0.4787], ["H", "8f", 0.1832, 0.0752, 0.2241], ["O", "4e", 0, 0.9843, 0.25], ["N", "8f", 0.1136, 0.3709, 0.1316], ["F", "8f", 0.1197, 0.4283, 0.945], ["F", "8f", 0.2442, 0.3049, 0.1934]], "relaxed_in": "r²SCAN+rVV10", "starting_structure": "a measured one from the Crystallography Open Database"}, "ground_state": {"method": "r²SCAN+rVV10", "program": "our DFT code", "energy_above_hull_meV_per_atom": 716, "magnetic_order": "none"}, "notes_on_the_results": {"notes": ["The remaining notes are on the crystal's structure and ground state.", "Its volume ends 7% smaller than in the measured structure from which it began. The calculation leaves out thermal and zero-point expansion."]}, "run_times": {"this_property": ["Our DFT code, r²SCAN+rVV10 single point with density of states (40 atoms, 4×4×4 k-mesh, 576-point k-mesh for the density of states): 49 s on 16 vCPUs (AMD EPYC)."]}}